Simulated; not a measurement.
{"formula": "TiVO3", "space_group": "R3c", "property": "magnetocrystalline anisotropy and orbital moments", "method": {"name": "r²SCAN with spin–orbit coupling, in the projected form, by second variation, without the spins' canting", "program": "dft", "known_error": "Our tests hardly cover such a crystal, and so don't give its error. r²SCAN has no unique form for spins that can tilt. On 60 random magnets with small cells, in the DFT code but with older PAW data and coarser k-meshes, the spin–orbit part in its multicollinear form, which we trust less, differed from the projected form's by a median of 21%, and had the other sign for 6."}, "notes": ["In the calculated order, spins are opposed in all of the V–V pairs at 3.74 Å and in none at 5.08 Å. The real crystal's pattern can be another.", "Spin–orbit coupling is added to the collinear state by second variation. In r²SCAN the spin moments within atomic spheres are V ±1.86 μB. This calculation leaves out the U, so its moments and gap differ from the ground state's. Without spin–orbit coupling, and on a rough k-mesh, the gap is about 0.6 eV.", "The anisotropy is for 0 K, and includes the dipolar energy. We haven't tested the orbital moments against measurements.", "The remaining notes are on the crystal's structure and ground state.", "In our tests on oxides, the gap in r²SCAN with a U missed measured ones by 0.5 eV on average, and was about as often too wide as too narrow.", "r²SCAN+U can choose the wrong magnetic order, or give one to a crystal that really has none."], "caution": "Some of these results are doubtful; see the notes after them.", "structure": {"cell": {"a": 5.079, "c": 13.973}, "sites": [["Ti", "6a", 0, 0, 0], ["V", "6a", 0, 0, 0.2003], ["O", "18b", 0.0122, 0.3689, 0.2685]], "relaxed_in": "r²SCAN+U (U = 1.4 eV on Ti and 1 eV on V)", "starting_structure": "a calculated one from the Materials Project"}, "values": {"anisotropy_constant_MJ_per_m3": 0.04, "anisotropy_energy_meV_per_magnetic_atom": 0.013, "easy_axis": "c", "direction_is_clear_of_the_known_error": false, "orbital_moments_μB": {"spins along c": {"V": -0.026}, "spins along a": {"V": -0.024}}}, "ground_state": {"method": "r²SCAN+U", "program": "dft", "energy_above_hull_meV_per_atom": 16, "magnetic_order": "antiferromagnetic"}, "notes_on_the_results": {"notes": ["These values may be far off, even in sign, since it is an insulator whose V has 2 of one spin's d orbitals, and none of the other's, over 80% full.", "The easy axis comes out as c. Spins at right angles to it, along a, cost 0.0128 meV per magnetic atom more, so K = 0.0395 MJ/m³, to within about 0.0018 from the k-points and their smearing. K is less than semilocal functionals usually miss by in an insulator, so which direction is easier isn't settled.", "In meV per magnetic atom, the energy along a less that along c is made of +0.0173 from spin–orbit coupling in second variation and −0.0044 from the dipolar fields between the atoms (without a sample's shape). Half the change in each element's spin–orbit energy is Ti +0.0019, V +0.0147, O +0.0009. That splits what two elements cause together equally between them, and would add up to the first part if second order were exact.", "Orbital moments are means over a site's atoms, projected on orthogonalised (Löwdin) atomic orbitals, in second variation, and positive where parallel to the atom's spin.", "The dipolar part is summed over the spin density of the run without spin–orbit coupling. It leaves out each atom's field on itself, taking an atom to be all the points that lie nearest to it. With touching spheres as the atoms, it would be −0.0036 meV per magnetic atom, in place of −0.0044.", "In its projected form, r²SCAN sees the spin density only along the direction that is being tested, so a tilt of the spins away from that direction has no exchange field. Symmetry lets the spins cant when they lie along some of these directions. The projected form leaves out the energy of that canting, which can exceed the whole anisotropy, and reverse its sign. Second variation in the multicollinear form, which includes canting but can also give an ion a false anisotropy, above all one of spin ½, would make the whole energy along a less that along c −0.0071 meV per magnetic atom, in place of +0.0128, and a the easiest direction.", "The finest k-mesh has 1,568 points, with a smearing of 0.05 eV. The directions are compared by their free energies at that smearing. The PAW data and the cutoff, of 594 eV, are the defaults of the DFT code.", "The remaining notes are on the crystal's structure and ground state.", "The crystal lies 16 meV per atom above another structure of this formula, one from the Materials Project in space group R-3."]}, "run_times": {"this_property": ["r²SCAN single point (10 atoms, 196 k-points, spin-polarised): 21 s on 4 vCPUs (Intel Xeon).", "NumPy and SciPy, dipolar sum over the spin density: 6 s on 4 vCPUs (Intel Xeon).", "r²SCAN single point with force-theorem magnetic anisotropy, continued from the converged state, 2 runs (10 atoms, 196 k-points, 1,568-point k-mesh for the non-self-consistent bands, spin-polarised): 3.1 to 3.9 min each on 4 vCPUs (Intel Xeon).", "Together these used 30 vCPU-minutes."]}}